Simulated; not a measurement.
{"material": "monolayer h-BN on 1T-TaSe₂", "family": "monolayer boron nitride on conductors", "design": {"channel": "h-BN", "contact": "1T-TaSe2", "face": null}, "system": "monolayer h-BN on 1T-TaSe₂", "channel": "h-BN", "contact": "1T-TaSe₂", "contact_structure": "1T", "contact_face": "(0001)", "method": "One unstrained sheet on a slab of the contact, relaxed in r²SCAN+rVV10 by our DFT code, with 0.1 eV of Gaussian smearing, from a structure that the learned potential PET-MAD had chosen and relaxed. The Fermi level and the electrostatic potential are from r²SCAN+rVV10 single points in our DFT code. The work of separation is from r²SCAN+rVV10 single points on the whole and its two parts, in our DFT code. The free sheet's HSE06 band edges, from our DFT code, with corrections for spin–orbit coupling and the k-mesh from r²SCAN+rVV10 in VASP 6.6.1 (our patched build), are placed by the electrostatic potential at the sheet's innermost atoms. The values are the cells' weighted mean. The contact's top face has distorted and its underside hasn't, so the change in the vacuum level is counted from that top face, with the sheet removed and the contact's atoms left in place. That face's work function is from a single point on each bare slab, in r²SCAN+rVV10 in our DFT code, and wasn't checked against experiment.", "check_against_measurements": {"summary": "Against published spectra on nine clean conductors (graphite, and faces of Cu, Ni, Pt, Ir, Rh and Ru, such as those of Fernandez et al.), the hole barriers were all too low, by 0.49 eV on average. The change from one contact to another was 0.40 eV off (root mean square), against 0.93 for predicting no change, or 0.39 against 0.52 without Ni. Rh counts at the upper of its two bands, and Ru at an upper band that was read by eye from a figure of Brugger et al. (2008). With the value that they state, the change is 1.14 eV off, against 1.44. A tenth measured contact gave no result. The other properties, the metallic compounds and the layered conductors but graphite weren't compared. These figures are from single relaxations, with no second start close to the contact.", "properties": {"hole barrier": {"bar": "missed, with an error in a change of 1.14 eV if Ru counts at its source's own value, against a bar of 0.40 and 1.44 for predicting no change, though the least resolved change rests on the 0.40 eV that its upper band gives", "least_change_taken_as_resolved": "0.4 eV"}}}, "known_limit": "A grown sheet's large moiré, with its tightly and loosely bound regions, isn't represented. Free h-BN's calculated conduction edge lies at Γ and near the vacuum level, so it is probably a diffuse state outside the sheet, which a contact would move. It was shifted rigidly all the same. The barrier to the sheet's own band at K is about 0.5 eV higher. The relaxation finds one minimum, from a learned potential's choice, though the sheet may have both a close one and a distant one.", "limits": "This is an ideal, clean and static contact to an undoped sheet, unlike a metal that is evaporated straight onto one. The free sheet's edges are moved rigidly, which leaves out the contact's screening of the gap and the mixing of their states. Barriers read from transistors can be far lower. Only pure Fe, Co and Ni have spin, and no charge density wave is looked for, though a contact's free top layer can relax into one. The sheet can shift one thin slab's work function by up to about 0.3 eV.", "definitions": "The electron barrier is the sheet's conduction edge less the Fermi level, and the hole barrier the Fermi level less its valence edge. The spacing is between the two facing planes of atoms. The work of separation parts the two without letting either relax.", "free_sheet": {"structure": "honeycomb", "lattice_A": [2.499, 2.499], "ionisation_energy_eV": 6.576, "electron_affinity_eV": 0.955}, "values": {"electron_barrier_eV": 3.8, "hole_barrier_eV": 1.82, "work_function_of_slab_underside_eV": 4.821, "work_function_of_bare_top_face_eV": 4.965, "vacuum_level_change_on_adding_sheet_eV": -0.161, "rigid_work_of_separation_J_per_m2": 0.27, "spacing_between_outer_planes_A": 3.438}, "cells": [{"contact_thickness": "2 layers", "contact_strains": [-0.002, -0.002], "area_A2": 167.72, "weight": 1, "values": {"electron_barrier_eV": 3.8, "hole_barrier_eV": 1.82, "work_function_of_slab_underside_eV": 4.821, "work_function_of_bare_top_face_eV": 4.965, "vacuum_level_change_on_adding_sheet_eV": -0.161, "rigid_work_of_separation_J_per_m2": 0.27, "spacing_between_outer_planes_A": 3.438}, "largest_force_eV_per_A": 0.027, "structure_from_learned_potential": {"cell_A": [[-4.999, 12.987, 0.0], [-8.748, -10.823, 0.0], [0.0, 0.0, 27.142]], "symbols": ["B", "N", "B", "N", "B", "N", "B", "N", "B", "N", "B", "N", "B", "N", "B", "N", "B", "N", "B", "N", "B", "N", "B", "N", "B", "N", "B", "N", "B", "N", "B", "N", "B", "N", "B", "N", "B", "N", "B", "N", "B", "N", "B", "N", "B", "N", "B", "N", "B", "N", "B", "N", "B", "N", "B", "N", "B", "N", "B", "N", "B", "N", "Se", "Se", "Se", "Se", "Se", "Se", "Se", "Se", "Se", "Se", "Se", "Se", "Se", "Se", "Se", "Se", "Ta", "Ta", "Ta", "Ta", "Ta", "Ta", "Ta", "Ta", "Ta", "Ta", "Ta", "Ta", "Ta", "Ta", "Ta", "Ta", "Se", "Se", "Se", "Se", "Se", "Se", "Se", "Se", "Se", "Se", "Se", "Se", "Se", "Se", "Se", "Se", "Se", "Se", "Se", "Se", "Se", "Se", "Se", "Se", "Se", "Se", "Se", "Se", "Se", "Se", "Se", "Se", "Ta", "Ta", "Ta", "Ta", "Ta", "Ta", "Ta", "Ta", "Ta", "Ta", "Ta", "Ta", "Ta", "Ta", "Ta", "Ta", "Se", "Se", "Se", "Se", "Se", "Se", "Se", "Se", "Se", "Se", "Se", "Se", "Se", "Se", "Se", "Se"], "positions_A": [[-13.808, -4.706, 20.065], [-13.807, -3.263, 20.081], [-15.056, -2.542, 20.09], [-15.057, -1.099, 20.103], [-16.307, -0.377, 20.101], [-16.308, 1.067, 20.109], [-17.557, 1.789, 20.114], [-17.558, 3.232, 20.128], [-18.808, 3.953, 20.117], [-18.808, 5.396, 20.105], [-12.558, -2.54, 20.079], [-12.558, -1.098, 20.104], [-13.807, -0.378, 20.102], [-13.809, 1.066, 20.11], [-15.058, 1.788, 20.105], [-15.058, 3.232, 20.099], [-16.308, 3.954, 20.102], [-16.308, 5.396, 20.083], [-17.558, 6.117, 20.076], [-17.558, 7.56, 20.052], [-11.31, -0.377, 20.08], [-11.31, 1.067, 20.08], [-12.558, 1.787, 20.094], [-12.558, 3.231, 20.097], [-13.807, 3.953, 20.098], [-13.807, 5.396, 20.105], [-15.057, 6.117, 20.08], [-15.058, 7.56, 20.065], [-16.308, 8.282, 20.049], [-16.308, 9.726, 20.063], [-10.06, 1.787, 20.067], [-10.059, 3.231, 20.083], [-11.309, 3.953, 20.102], [-11.308, 5.396, 20.139], [-12.558, 6.117, 20.127], [-12.559, 7.56, 20.142], [-13.809, 8.281, 20.093], [-13.809, 9.725, 20.077], [-15.059, 10.447, 20.066], [-15.058, 11.89, 20.07], [-8.81, 3.953, 20.099], [-8.81, 5.397, 20.119], [-10.06, 6.118, 20.132], [-10.06, 7.561, 20.142], [-11.31, 8.281, 20.134], [-11.31, 9.724, 20.116], [-12.559, 10.446, 20.088], [-12.558, 11.889, 20.079], [-13.808, 12.611, 20.067], [-13.808, 14.054, 20.065], [-6.31, 3.952, 20.091], [-6.311, 5.395, 20.075], [-7.56, 6.118, 20.094], [-7.56, 7.56, 20.096], [-8.809, 8.281, 20.111], [-8.81, 9.725, 20.103], [-10.059, 10.445, 20.108], [-10.059, 11.89, 20.113], [-11.308, 12.611, 20.101], [-11.309, 14.054, 20.118], [-12.558, 14.775, 20.09], [-12.559, 16.218, 20.101], [-3.739, 9.737, 16.615], [-6.045, 7.044, 16.717], [-2.499, 6.435, 16.614], [-8.148, 4.34, 16.86], [-4.743, 3.736, 16.7], [-1.176, 3.248, 16.696], [-10.312, 1.629, 16.631], [-6.854, 1.165, 16.731], [-3.389, 0.437, 16.776], [-0.018, 0.028, 16.832], [-8.974, -1.654, 16.73], [-5.699, -2.185, 16.791], [-2.202, -2.64, 16.727], [-7.745, -4.847, 16.824], [-4.375, -5.461, 16.727], [-6.561, -8.121, 16.699], [-4.232, 7.63, 15.122], [-6.448, 5.014, 15.07], [-2.874, 4.217, 15.126], [-8.402, 2.546, 15.064], [-4.838, 1.608, 15.119], [-1.56, 1.235, 15.086], [-10.41, -0.45, 15.102], [-7.044, -0.74, 15.108], [-3.96, -1.547, 15.093], [-5.333, 11.208, 15.074], [-9.196, -3.698, 15.074], [-5.869, -4.168, 15.086], [-7.69, 8.506, 15.103], [-7.954, -6.662, 15.071], [-9.623, 5.438, 15.068], [-12.068, 2.886, 15.074], [-10.938, -2.392, 13.555], [-4.388, 5.705, 13.515], [-9.711, -5.629, 13.5], [-6.496, 3.034, 13.47], [-3.118, 2.453, 13.365], [-8.444, -8.763, 13.463], [-8.702, 0.409, 13.464], [-5.292, -0.18, 13.339], [-1.937, -0.733, 13.455], [-12.142, 0.868, 13.5], [-7.455, -2.835, 13.487], [-4.102, -3.401, 13.318], [-5.644, 9.047, 13.535], [-6.167, -6.141, 13.408], [-7.833, 6.386, 13.471], [-10.066, 3.566, 13.42], [-3.749, 9.74, 10.268], [-5.936, 7.035, 10.268], [-2.499, 6.494, 10.268], [-8.123, 4.329, 10.268], [-4.686, 3.788, 10.268], [-1.25, 3.247, 10.268], [-10.31, 1.623, 10.268], [-6.873, 1.082, 10.268], [-3.437, 0.541, 10.268], [0.0, 0.0, 10.268], [-9.06, -1.623, 10.268], [-5.624, -2.165, 10.268], [-2.187, -2.706, 10.268], [-7.811, -4.87, 10.268], [-4.374, -5.411, 10.268], [-6.561, -8.117, 10.268], [-4.062, 7.756, 8.636], [-6.249, 5.051, 8.636], [-2.812, 4.51, 8.636], [-8.436, 2.345, 8.636], [-4.999, 1.804, 8.636], [-1.562, 1.263, 8.636], [-10.623, -0.361, 8.636], [-7.186, -0.902, 8.636], [-3.749, -1.443, 8.636], [-5.311, 11.003, 8.636], [-9.373, -3.608, 8.636], [-5.936, -4.149, 8.636], [-7.498, 8.298, 8.636], [-8.123, -6.854, 8.636], [-9.685, 5.592, 8.636], [-11.872, 2.886, 8.636], [-10.935, -2.345, 7.0], [-4.374, 5.772, 7.0], [-9.685, -5.592, 7.0], [-6.561, 3.066, 7.0], [-3.124, 2.525, 7.0], [-8.436, -8.839, 7.0], [-8.748, 0.361, 7.0], [-5.311, -0.18, 7.0], [-1.875, -0.722, 7.0], [-12.185, 0.902, 7.0], [-7.498, -2.886, 7.0], [-4.062, -3.427, 7.0], [-5.624, 9.019, 7.0], [-6.249, -6.133, 7.0], [-7.811, 6.313, 7.0], [-9.998, 3.608, 7.0]]}, "structure_after_dft": {"cell_A": [[-4.999, 12.987, 0.0], [-8.748, -10.823, 0.0], [0.0, 0.0, 27.142]], "symbols": ["B", "N", "B", "N", "B", "N", "B", "N", "B", "N", "B", "N", "B", "N", "B", "N", "B", "N", "B", "N", "B", "N", "B", "N", "B", "N", "B", "N", "B", "N", "B", "N", "B", "N", "B", "N", "B", "N", "B", "N", "B", "N", "B", "N", "B", "N", "B", "N", "B", "N", "B", "N", "B", "N", "B", "N", "B", "N", "B", "N", "B", "N", "Se", "Se", "Se", "Se", "Se", "Se", "Se", "Se", "Se", "Se", "Se", "Se", "Se", "Se", "Se", "Se", "Ta", "Ta", "Ta", "Ta", "Ta", "Ta", "Ta", "Ta", "Ta", "Ta", "Ta", "Ta", "Ta", "Ta", "Ta", "Ta", "Se", "Se", "Se", "Se", "Se", "Se", "Se", "Se", "Se", "Se", "Se", "Se", "Se", "Se", "Se", "Se", "Se", "Se", "Se", "Se", "Se", "Se", "Se", "Se", "Se", "Se", "Se", "Se", "Se", "Se", "Se", "Se", "Ta", "Ta", "Ta", "Ta", "Ta", "Ta", "Ta", "Ta", "Ta", "Ta", "Ta", "Ta", "Ta", "Ta", "Ta", "Ta", "Se", "Se", "Se", "Se", "Se", "Se", "Se", "Se", "Se", "Se", "Se", "Se", "Se", "Se", "Se", "Se"], "positions_A": [[-13.807, -4.707, 20.076], [-13.807, -3.264, 20.104], [-15.057, -2.543, 20.136], [-15.057, -1.1, 20.142], [-16.307, -0.379, 20.136], [-16.307, 1.064, 20.103], [-17.556, 1.786, 20.112], [-17.556, 3.23, 20.102], [-18.806, 3.951, 20.109], [-18.806, 5.394, 20.097], [-12.557, -2.542, 20.094], [-12.557, -1.1, 20.123], [-13.806, -0.379, 20.118], [-13.808, 1.064, 20.093], [-15.057, 1.786, 20.08], [-15.057, 3.229, 20.057], [-16.307, 3.951, 20.066], [-16.307, 5.394, 20.048], [-17.557, 6.116, 20.057], [-17.557, 7.558, 20.043], [-11.309, -0.379, 20.092], [-11.308, 1.064, 20.086], [-12.558, 1.786, 20.083], [-12.557, 3.23, 20.086], [-13.807, 3.951, 20.074], [-13.807, 5.394, 20.095], [-15.057, 6.115, 20.059], [-15.056, 7.558, 20.055], [-16.307, 8.28, 20.043], [-16.307, 9.724, 20.066], [-10.059, 1.786, 20.084], [-10.058, 3.23, 20.11], [-11.308, 3.952, 20.128], [-11.308, 5.394, 20.192], [-12.558, 6.115, 20.159], [-12.559, 7.558, 20.179], [-13.807, 8.279, 20.105], [-13.807, 9.722, 20.089], [-15.057, 10.444, 20.071], [-15.057, 11.888, 20.078], [-8.809, 3.951, 20.125], [-8.809, 5.394, 20.168], [-10.059, 6.116, 20.206], [-10.06, 7.558, 20.239], [-11.309, 8.279, 20.202], [-11.309, 9.722, 20.169], [-12.558, 10.444, 20.114], [-12.557, 11.887, 20.094], [-13.808, 12.609, 20.078], [-13.807, 14.052, 20.08], [-6.309, 3.951, 20.098], [-6.31, 5.394, 20.094], [-7.56, 6.116, 20.14], [-7.559, 7.558, 20.161], [-8.81, 8.279, 20.193], [-8.809, 9.722, 20.171], [-10.059, 10.444, 20.157], [-10.058, 11.888, 20.132], [-11.308, 12.609, 20.115], [-11.307, 14.052, 20.121], [-12.557, 14.773, 20.1], [-12.558, 16.216, 20.107], [-3.763, 9.765, 16.567], [-6.038, 7.037, 16.715], [-2.501, 6.471, 16.499], [-8.185, 4.392, 16.749], [-4.785, 3.751, 16.581], [-1.188, 3.207, 16.583], [-10.299, 1.663, 16.653], [-6.917, 1.062, 16.64], [-3.462, 0.466, 16.645], [0.02, -0.01, 16.631], [-9.014, -1.635, 16.656], [-5.609, -2.241, 16.782], [-2.26, -2.754, 16.758], [-7.738, -4.875, 16.726], [-4.387, -5.404, 16.856], [-6.514, -8.069, 16.738], [-4.3, 7.761, 15.066], [-6.498, 5.15, 14.995], [-2.87, 4.304, 15.08], [-8.418, 2.538, 15.043], [-5.039, 1.607, 15.01], [-1.623, 1.127, 15.018], [-10.459, -0.309, 15.006], [-6.952, -0.995, 15.055], [-3.849, -1.644, 15.013], [-5.581, 11.012, 15.061], [-9.139, -3.645, 15.027], [-5.758, -4.226, 15.023], [-7.732, 8.288, 15.028], [-7.878, -6.772, 15.001], [-9.663, 5.792, 15.026], [-11.81, 3.063, 15.036], [-10.936, -2.366, 13.551], [-4.408, 5.75, 13.473], [-9.68, -5.62, 13.476], [-6.535, 3.088, 13.419], [-3.151, 2.46, 13.37], [-8.454, -8.81, 13.446], [-8.654, 0.394, 13.452], [-5.274, -0.243, 13.291], [-1.947, -0.755, 13.33], [-12.217, 0.916, 13.565], [-7.422, -2.904, 13.366], [-4.075, -3.457, 13.225], [-5.703, 9.026, 13.401], [-6.206, -6.102, 13.257], [-7.849, 6.361, 13.261], [-9.986, 3.673, 13.396], [-3.749, 9.74, 10.315], [-5.936, 7.035, 10.315], [-2.499, 6.494, 10.315], [-8.123, 4.329, 10.315], [-4.686, 3.788, 10.315], [-1.25, 3.247, 10.315], [-10.31, 1.623, 10.315], [-6.873, 1.082, 10.315], [-3.437, 0.541, 10.315], [0.0, 0.0, 10.315], [-9.06, -1.623, 10.315], [-5.624, -2.165, 10.315], [-2.187, -2.706, 10.315], [-7.811, -4.87, 10.315], [-4.374, -5.411, 10.315], [-6.561, -8.117, 10.315], [-4.062, 7.756, 8.683], [-6.249, 5.051, 8.683], [-2.812, 4.51, 8.683], [-8.436, 2.345, 8.683], [-4.999, 1.804, 8.683], [-1.562, 1.263, 8.683], [-10.623, -0.361, 8.683], [-7.186, -0.902, 8.683], [-3.749, -1.443, 8.683], [-5.311, 11.003, 8.683], [-9.373, -3.608, 8.683], [-5.936, -4.149, 8.683], [-7.498, 8.298, 8.683], [-8.123, -6.854, 8.683], [-9.685, 5.592, 8.683], [-11.872, 2.886, 8.683], [-10.935, -2.345, 7.043], [-4.374, 5.772, 7.043], [-9.685, -5.592, 7.043], [-6.561, 3.066, 7.043], [-3.124, 2.525, 7.043], [-8.436, -8.839, 7.043], [-8.748, 0.361, 7.043], [-5.311, -0.18, 7.043], [-1.875, -0.722, 7.043], [-12.185, 0.902, 7.043], [-7.498, -2.886, 7.043], [-4.062, -3.427, 7.043], [-5.624, 9.019, 7.043], [-6.249, -6.133, 7.043], [-7.811, 6.313, 7.043], [-9.998, 3.608, 7.043]]}}], "notes_on_the_results": {"notes": ["the contact's top layer has distorted, by up to 0.27 Å, as in a charge density wave that fits this cell or by the sheet's pull, while the slab's bottom was held flat, so the barriers include any change that this makes in the contact"]}, "run_times": ["starting structure from the learned potential PET-MAD (158 atoms): 141 s on 16 vCPUs (AMD EPYC).", "r²SCAN+rVV10 relaxation in our DFT code (158 atoms): 1,939 s on 60 vCPUs (AMD EPYC).", "r²SCAN+rVV10 single point in our DFT code (158 atoms): 359 s on 60 vCPUs (AMD EPYC).", "r²SCAN+rVV10 single points on the whole and its two parts in our DFT code (158 atoms): 456 s on 60 vCPUs (AMD EPYC).", "single point in r²SCAN+rVV10, in our DFT code (96 atoms): 123 s on 32 vCPUs (AMD EPYC)."]}